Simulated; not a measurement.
{"formula": "GdDyH2Br4", "space_group": "P-6m2", "property": "relaxed structure and formation energy", "method": {"name": "r²SCAN+rVV10", "program": "our DFT code", "known_error": "On layered crystals in our tests, it missed measured formation enthalpies by 0.08 eV per atom and volumes by 1.9% on average. Its competing phases and elements may have used any of our builds. Put on one zero, their energies agreed within 0.13 meV per atom in nine of ten, but about one magnetic run in fifty ended in another state."}, "notes": ["A learned potential took the relaxation's first steps, and DFT finished it. No distortion of lower symmetry was looked for, except any that an order of spins or orbitals brings, so the crystal may be unstable against one.", "The hull is built from a list of measured and predicted phases of these elements, in the same method. Most of those were relaxed by a learned potential and then loosely by DFT, which in a few left the potential's cell as it was.", "The formation energy leaves out zero-point energy, which matters with so much hydrogen.", "A label such as H1 counts that element's sites, in the structure's order.", "Our list of phases has no other structure of this formula, so none was compared.", "Dy is calculated as trivalent, with its 4f electrons held in the core, so their moment and levels are left out. Its PAW file is pslibrary's, regenerated with an added f projector that was set by agreement with VASP.", "Holding 4f in the core leaves false steps in formation energy from one lanthanide to the next. The energy above the hull mostly cancels these steps. A frozen 4f shell overstates the lanthanides' contraction. In our r²SCAN tests against measured cells, insulators' volumes were typically 2% too large with Pr or Nd and 1 to 2% too small with Dy to Tm, against 0.5% too large with Y, La or Lu.", "Its gap is called direct or indirect in the zone of the magnetic cell, which is 4 times as large as the crystal's primitive cell and folds its bands.", "The gap in r²SCAN+rVV10 is usually too narrow, but the 4f levels that are left out, above all Pr's and Tb's, can really lie inside a wide gap, and make the real one narrower still.", "r²SCAN+rVV10 can choose the wrong magnetic order, or give one to a crystal that really has none."], "values": {"formation_energy_eV_per_atom": -1.753, "energy_above_hull_meV_per_atom": 1, "band_gap_eV": 3.29, "gap_is_direct": false, "least_direct_gap_eV": 3.31, "density_g_per_cm3": 5.99, "volume_Å3_per_atom": 22.21, "magnetic_order_without_the_4f_moments_of_Dy": "antiferromagnetic", "kind_of_order_is_decided_in_this_method": true, "net_moment_without_the_4f_moments_of_Dy_μB_per_formula_unit": 0.0, "dimensions_of_bonding": 2, "is_polar": false, "nearest_neighbours_Å": {"Dy–H": 2.21, "Gd–H": 2.21, "Dy–Br": 2.91, "Gd–Br": 2.94}, "neighbours": {"Gd": "3 H at 2.21 Å and 6 Br at 2.94 Å", "Dy": "3 H at 2.21 Å and 6 Br at 2.91 Å", "H1": "3 Gd at 2.21 Å", "H2": "3 Dy at 2.21 Å", "Br1": "3 Dy at 2.91 Å", "Br2": "3 Gd at 2.94 Å"}, "shortest_distances_of_other_pairs_Å": {"Gd–Gd": 3.83, "Dy–Dy": 3.83}, "lowest_mixture_of_other_formulas": [{"formula": "DyHBr2", "space_group": "P6_3/mmc", "share_of_atoms": 0.5, "formation_energy_eV_per_atom": -1.771, "structure_is_by_analogy": true}, {"formula": "GdHBr2", "space_group": "P6_3/mmc", "share_of_atoms": 0.5, "formation_energy_eV_per_atom": -1.738, "structure_is_by_analogy": true}], "energy_above_that_mixture_meV_per_atom": 1}, "structure": {"cell": {"a": 3.832, "c": 13.975}, "sites": [["Gd", "1a", 0, 0, 0], ["Dy", "1b", 0, 0, 0.5], ["H", "1c", "1/3", "2/3", 0], ["H", "1f", "2/3", "1/3", 0.5], ["Br", "2h", "1/3", "2/3", 0.3644], ["Br", "2i", "2/3", "1/3", 0.138]], "relaxed_in": "r²SCAN+rVV10", "before_relaxation": {"source": "a calculated one from the Open Quantum Materials Database", "space_group": "P-6m2", "cell": {"a": 3.852, "c": 14.817}, "sites": [["Gd", "1a", 0, 0, 0], ["Dy", "1b", 0, 0, 0.5], ["H", "1c", "1/3", "2/3", 0], ["H", "1f", "2/3", "1/3", 0.5], ["Br", "2h", "1/3", "2/3", 0.3713], ["Br", "2i", "2/3", "1/3", 0.13]]}}, "notes_on_the_results": {"notes": ["Through its 3 H and 6 Br, Gd shares faces with 6 Gd. Through its 3 H and 6 Br, Dy shares faces with 6 Dy.", "The strongest bonds, judged by their lengths, form layers, and the shortest contact between those is Br–Br at 3.86 Å.", "The formation energy is relative to ferromagnetic hcp Gd, hcp Dy (taken without spin, though weak 5d moments would lower that metal by about 20 meV per atom in r²SCAN with 4f frozen), H₂ molecules and solid Br₂."]}, "run_times": {"relaxation_and_ground_state": ["The learned potential PET-OMat, first guess at the structure, which DFT may not use (8 atoms): 13 s on 4 vCPUs (AMD EPYC).", "Our DFT code, r²SCAN+rVV10 single point, 6 runs (spin-polarised): from 12 s (8 atoms, 96 k-points, light settings) to 32 s (16 atoms, 36 k-points, light settings) on 4 vCPUs (Intel Xeon), summing to 2.0 min.", "Our DFT code, r²SCAN+rVV10 single point (32 atoms, 24 k-points, spin-polarised, light settings): 25 s on 16 vCPUs (Intel Xeon).", "Our DFT code, r²SCAN+rVV10 relaxation, 2 runs (8 atoms, 72 k-points, spin-polarised): 19 s (2 steps) and 39 s (7 steps) on 4 vCPUs (Intel Xeon).", "Our DFT code, r²SCAN+rVV10 relaxation, 4 runs (spin-polarised, 2 steps): from 22 s (8 atoms, 300 k-points) to 2.2 min (32 atoms, 144 k-points) on 16 vCPUs (Intel Xeon), summing to 3.7 min.", "Our DFT code, r²SCAN+rVV10 single point with band energies, 2 runs (32 atoms, 144 k-points, spin-polarised): 2.1 min (bands at 15 k-points) and 2.5 min (bands at 39 k-points) on 16 vCPUs (Intel Xeon).", "Together these used 2.5 vCPU-hours."]}}